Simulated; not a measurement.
{"material": "amorphous Sb₁₈Te₄₈.₄Se₃₃.₆", "family": "chalcogenide glasses", "design": {"Ge": 0, "As": 0, "Sb": 18, "Si": 0, "Ga": 0, "chalcogens": {"Te": 59, "Se": 41}}, "nominal_atomic_percent": {"Sb": 18, "Te": 48.38, "Se": 33.62}, "method": "A learned potential (a NEP fitted to r²SCAN-D3) cooled 16 melts of about 400 atoms from 1400 K at 0.5 K/ps in LAMMPS. The melts were cooled under 0.1 GPa, which was then released. The densities and neighbours are the potential's, at 300 K, over the 16 that stayed amorphous. The mean coordination counts an atom's neighbours, which lie within 1.18 times the sum of the covalent radii. The neighbours are counted in the same way. The rest are means over small cells, which the potential quenched faster. r²SCAN-D3 in the DFT code relaxed the atoms without spin, in a cell whose volume the potential had set, and HSE06 was run on the result. A gap lies between a cell's highest filled and lowest empty levels at Γ. The gap without tail states leaves about four orbitals per hundred atoms out of each band. The formation energy is from the elements' crystals, with no correction. The quench is many orders of magnitude faster than any real melt's, and the glass has no hydrogen or pores, so a deposited film may be denser or lighter. This composition may crystallise or unmix when it is really melted. In tests r²SCAN-D3 lowered the potential's resting cells by 20 to 75 meV/atom, so the potential's structures are approximate. No glass with Sb and without Ge was compared with measurements. In such selenides this potential has given Sb four Se at 2.72 Å, where measured Ge–Ga–Sb–Se glasses have three at 2.58 Å, so this network may be its artefact.", "check_against_measurements": {"summary": "This method's density was compared with 44 bulk chalcogenide glasses. It was 5% low on average and 12% low at worst, and a change between any two was off by 4.4% (root mean square). Between like glasses of one series it did no better than keeping the volume of an atom constant. The error follows the composition, for a reason that is unchecked. Ge–As–Se glasses with at most 25% Ge and at least 60% Se were 6 to 10% too light and GeS₂ 12%, while selenides with 33 to 40% Ge were within 2%, glasses with Ga within about 3%, and tellurides 0 to 5% too light. The number density is the same quantity over the known mean mass, so it has the same errors. No deposited film was compared, and nor was any gap, formation energy or coordination number.", "properties": {"density": {"bar": "met", "least_change_taken_as_resolved": "13%"}, "number density": {"bar": "met", "least_change_taken_as_resolved": "13%"}}}, "density_g_per_cm3": {"mean": 5.499, "standard_error": 0.006}, "atoms_per_nm3": {"mean": 30.051, "standard_error": 0.032}, "mean_coordination": {"mean": 2.561, "standard_error": 0.013}, "formation_energy_ev_per_atom": {"mean": -0.006, "standard_error": 0.003}, "r2scan_gap_ev": {"mean": 0.415, "standard_error": 0.071}, "r2scan_gap_without_tail_states_ev": {"mean": 0.956, "standard_error": 0.045}, "hse06_gap_ev": {"mean": 0.614, "standard_error": 0.099}, "hse06_gap_without_tail_states_ev": {"mean": 1.269, "standard_error": 0.062}, "each_glass_density_g_per_cm3": [5.472, 5.495, 5.541, 5.507, 5.459, 5.511, 5.522, 5.488, 5.505, 5.483, 5.468, 5.519, 5.515, 5.477, 5.525, 5.496], "neighbours": {"Sb": {"Se": {"number": 3.048, "distance_angstrom": 2.703}, "Te": {"number": 0.744, "distance_angstrom": 3.025}}, "Se": {"Sb": {"number": 1.632, "distance_angstrom": 2.703}, "Se": {"number": 0.025, "distance_angstrom": 2.356}, "Te": {"number": 0.512, "distance_angstrom": 2.629}}, "Te": {"Sb": {"number": 0.277, "distance_angstrom": 3.025}, "Se": {"number": 0.356, "distance_angstrom": 2.629}, "Te": {"number": 1.744, "distance_angstrom": 2.893}}}, "small_cells": {"asked": 6, "relaxed": 6, "with_hse06": 6, "whose_relaxation_ended_early": 0, "with_crystalline_order": 0}, "run_times": ["a learned potential's quench at 0.5 K/ps in LAMMPS, 4 melts to a run, 4 runs (399 to 401 atoms): 4,435 to 6,741 s each on 4 vCPUs (AMD EPYC).", "a learned potential's quench of 6 small cells in LAMMPS (80 atoms): 266 s on 4 vCPUs (AMD EPYC).", "r²SCAN-D3 relaxation, 6 runs (77 to 80 atoms): 111 to 941 s each on 16 vCPUs (AMD EPYC, Intel Xeon).", "r²SCAN-D3 single point, 6 runs (77 to 80 atoms): 8 to 38 s each on 16 vCPUs (AMD EPYC, Intel Xeon).", "HSE06 single point, 6 runs (77 to 80 atoms): 30 to 93 s each on 16 vCPUs (AMD EPYC, Intel Xeon)."]}